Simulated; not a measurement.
{"material": "amorphous In₅₆Sn₄₄ oxide", "family": "amorphous oxide semiconductors", "design": {"base": "Sn", "second": "In", "second_percent": 56, "third": null, "third_percent": 0, "fourth": null, "fourth_percent": 0}, "nominal_atomic_percent": {"In": 20.59, "O": 63.24, "Sn": 16.18}, "method": "One cell of this glass, which learned potentials quenched from the melt and DFT then relaxed. One cell's values scatter about the glass's. Springs kept the hot anions from pairing. So fast a quench leaves more disorder than a real glass has, and the composition may really crystallise or unmix. VASP then calculated the cells in r²SCAN+rVV10 at one k-point, without spin. A cell counts as relaxed if no force is over 0.15 eV/Å. A learned potential proposes how the ions follow a strain or a field, and directions in which it slides are pinned. That can leave one cell's modulus a fifth too high. The moduli are Voigt's averages, an upper bound. Neighbours are counted within 1.32 times the cation's usual distance to its three nearest anions, and their means are over the cations. The mean bond length averages each kind of bond's median. The formation energy is from the elements' crystals and molecules, whose runs had their own cutoff and k-meshes, with no correction. The electrons' responses are plain r²SCAN's. ε∞ is from our DFT code, by perturbation theory on a 3×3×3 mesh, with the cells as VASP had relaxed them. The ions' part of κ is VASP's, with Born charges from a finite field at one k-point. The spectrum is VASP's, of independent electrons on a 3×3×3 mesh, with the empty bands raised by HSE06's shift. Tauc's line is fitted where α is 30,000 to 200,000 per cm, and no gap is given where it ends well below the cells' lowest transitions. The index is at 633 nm, from our DFT code's ε∞, with that spectrum's dispersion.", "check_against_measurements": {"summary": "Against measurements on dense films and bulk glasses of oxides and oxynitrides, this method's mean error, and its root-mean-square error in a change, were: density 1% low and 5% (45 cases); Young's modulus 18% low and 21% (29 cases); index 1% high and 3% (34 cases); dielectric constant κ 3% low and 37% (76 cases); Tauc gap 13% low and 23% (31 cases, and 1 with no value). Over amorphous materials of all sorts, they were 1% high and 2% for 50 bond lengths, and 1% high and 13% for 53 coordination numbers. No formation energy or thermal conductivity was compared. Those cases had ε∞ from VASP's finite field at one k-point, so the index and κ with our DFT code's ε∞ haven't been compared with measurements.", "properties": {"density": {"bar": "met", "least_change_taken_as_resolved": "12%"}, "Young's modulus": {"bar": "missed, with an error in a change of 21% (23% among films), against a bar of 11% and 64% for predicting no change", "least_change_taken_as_resolved": "26%"}, "refractive index": {"bar": "missed, with an error in a change of 4.1% among films, against a bar of 3.5% and 19% for predicting no change", "least_change_taken_as_resolved": "7%"}, "dielectric constant κ": {"bar": "missed, with an error in a change of 37% (45% among films), against a bar of 15% and 90% for predicting no change", "least_change_taken_as_resolved": "57%"}, "mean bond length": {"bar": "missed, with an error in a change of 2.7% among films, against a bar of 2% and 22% for predicting no change", "least_change_taken_as_resolved": "4%"}, "mean coordination number": {"bar": "missed, with an error in a change of 13% (15% among films), against a bar of 10% and 69% for predicting no change", "least_change_taken_as_resolved": "17%"}}}, "atoms_in_the_cell": {"In": 20, "O": 62, "Sn": 16}, "density_g_per_cm3": 6.424, "youngs_modulus_gpa": 107.319, "mean_coordination": 5.639, "mean_bond_length_angstrom": 2.101, "formation_energy_ev_per_atom": -1.756, "static_dielectric_constant": 15.015, "refractive_index": 2.11, "bulk_modulus_gpa": 104.345, "shear_modulus_gpa": 40.389, "electronic_dielectric_constant": 4.208, "hse06_gap_between_levels_at_gamma_ev": 2.277, "failures": [], "structure_from_the_learned_potential": {"cubic_cell_side_angstrom": 11.037, "positions_angstrom": {"In": [[6.407, 8.515, 3.738], [0.957, 9.62, 8.109], [3.735, 2.093, 3.211], [6.785, 3.935, 0.007], [6.491, 0.252, 5.479], [0.897, 5.412, 2.913], [6.683, 5.746, 7.69], [5.606, 10.239, 8.714], [6.232, 0.579, 1.832], [0.867, 2.888, 4.902], [9.353, 6.234, 1.122], [0.501, 8.363, 5.016], [0.001, 2.646, 8.206], [3.638, 5.303, 5.448], [2.643, 4.079, 8.634], [8.457, 8.342, 9.914], [6.289, 2.393, 8.094], [6.063, 3.455, 4.555], [3.576, 1.764, 10.705], [2.936, 9.813, 11.018]], "O": [[8.887, 2.334, 7.985], [10.787, 0.769, 8.995], [7.383, 9.967, 2.378], [9.918, 7.398, 5.784], [5.586, 4.921, 6.008], [9.092, 10.287, 10.231], [10.53, 1.86, 6.071], [10.169, 7.122, 10.463], [3.892, 11.029, 9.714], [7.269, 2.223, 1.252], [5.796, 1.344, 3.767], [4.74, 3.979, 3.033], [1.233, 7.362, 3.468], [4.353, 8.675, 7.764], [5.065, 8.187, 2.187], [7.945, 7.482, 8.045], [9.867, 6.254, 3.088], [7.755, 7.434, 0.647], [6.452, 9.137, 10.246], [8.24, 4.92, 6.521], [10.945, 3.355, 2.72], [4.788, 3.349, 0.035], [7.091, 2.237, 6.055], [1.733, 8.363, 6.606], [4.139, 2.591, 8.478], [0.394, 5.056, 0.758], [1.671, 7.597, 9.084], [1.411, 0.824, 1.067], [2.59, 9.591, 4.176], [4.001, 2.638, 5.336], [4.202, 0.72, 1.477], [2.605, 3.273, 1.657], [0.492, 4.633, 8.731], [6.906, 4.108, 9.0], [8.576, 4.383, 0.948], [1.897, 1.322, 3.856], [2.493, 10.794, 6.901], [7.444, 7.263, 5.01], [10.894, 10.178, 4.252], [1.801, 2.795, 7.048], [3.888, 7.329, 4.8], [1.063, 9.898, 10.144], [8.078, 3.951, 3.953], [5.185, 0.622, 7.107], [10.482, 10.274, 1.771], [5.532, 6.54, 9.293], [9.938, 9.709, 7.536], [10.378, 4.396, 5.261], [10.073, 1.999, 0.529], [1.724, 2.63, 10.089], [3.881, 8.016, 10.729], [7.412, 10.219, 7.34], [2.046, 4.524, 4.41], [3.273, 5.69, 7.477], [8.102, 9.894, 4.883], [8.905, 1.389, 3.564], [6.963, 0.862, 9.302], [2.185, 9.251, 1.749], [2.849, 6.148, 2.019], [5.726, 5.642, 0.917], [2.848, 5.459, 10.264], [5.277, 9.65, 5.077]], "Sn": [[5.766, 7.527, 0.229], [8.801, 0.304, 8.484], [8.958, 5.821, 4.833], [3.39, 1.528, 6.881], [3.634, 7.087, 8.898], [3.966, 4.741, 1.239], [0.808, 2.93, 0.875], [9.146, 10.512, 3.257], [8.93, 2.887, 2.248], [10.779, 0.111, 10.986], [8.484, 8.633, 6.499], [3.518, 9.134, 5.965], [3.134, 7.906, 2.968], [1.318, 10.707, 2.871], [0.81, 6.09, 10.062], [8.945, 3.066, 5.984]]}}, "structure_relaxed_by_dft": {"cubic_cell_side_angstrom": 11.027, "positions_angstrom": {"In": [[6.386, 8.461, 3.729], [0.992, 9.591, 8.118], [3.728, 2.074, 3.174], [6.778, 3.924, 0.015], [6.486, 0.254, 5.429], [0.896, 5.405, 2.922], [6.666, 5.742, 7.683], [5.604, 10.226, 8.688], [6.216, 0.534, 1.774], [0.875, 2.877, 4.893], [9.335, 6.238, 1.149], [0.476, 8.337, 5.056], [10.997, 2.663, 8.182], [3.635, 5.318, 5.434], [2.623, 4.089, 8.609], [8.447, 8.338, 9.922], [6.305, 2.4, 8.062], [6.047, 3.448, 4.534], [3.613, 1.775, 10.597], [2.985, 9.881, 0.046]], "O": [[8.842, 2.328, 7.938], [10.744, 0.82, 9.027], [7.374, 9.948, 2.411], [9.906, 7.362, 5.838], [5.571, 4.897, 6.012], [9.082, 10.28, 10.244], [10.516, 1.835, 6.053], [10.154, 7.121, 10.471], [3.868, 11.014, 9.629], [7.268, 2.194, 1.242], [5.763, 1.316, 3.701], [4.734, 3.982, 3.018], [1.253, 7.341, 3.527], [4.355, 8.663, 7.744], [5.044, 8.202, 2.167], [7.93, 7.472, 8.054], [9.86, 6.269, 3.116], [7.738, 7.435, 0.673], [6.446, 9.163, 10.259], [8.222, 4.884, 6.519], [10.938, 3.344, 2.73], [4.792, 3.335, 0.059], [7.073, 2.222, 6.006], [1.768, 8.341, 6.597], [4.142, 2.609, 8.454], [0.389, 5.046, 0.765], [1.647, 7.589, 9.072], [1.403, 0.826, 1.096], [2.657, 9.619, 4.145], [3.993, 2.614, 5.303], [4.178, 0.646, 1.384], [2.601, 3.282, 1.684], [0.471, 4.643, 8.719], [6.881, 4.116, 9.001], [8.562, 4.388, 0.958], [1.893, 1.315, 3.849], [2.49, 10.787, 6.869], [7.447, 7.249, 5.015], [10.895, 10.154, 4.265], [1.791, 2.783, 7.043], [3.925, 7.328, 4.77], [1.11, 9.933, 10.14], [8.076, 3.938, 3.941], [5.191, 0.621, 7.073], [10.453, 10.271, 1.781], [5.527, 6.558, 9.287], [9.953, 9.701, 7.55], [10.382, 4.384, 5.266], [10.062, 1.996, 0.55], [1.731, 2.632, 10.084], [3.869, 8.051, 10.711], [7.414, 10.209, 7.358], [2.045, 4.527, 4.421], [3.278, 5.701, 7.468], [8.124, 9.885, 4.908], [8.901, 1.389, 3.579], [6.943, 0.878, 9.311], [2.128, 9.215, 1.741], [2.824, 6.151, 2.004], [5.714, 5.65, 0.915], [2.842, 5.453, 10.257], [5.316, 9.614, 5.092]], "Sn": [[5.752, 7.534, 0.221], [8.785, 0.312, 8.502], [8.955, 5.807, 4.855], [3.393, 1.527, 6.861], [3.623, 7.1, 8.896], [3.955, 4.746, 1.236], [0.82, 2.918, 0.886], [9.14, 10.5, 3.278], [8.927, 2.869, 2.233], [10.776, 0.111, 10.986], [8.485, 8.632, 6.521], [3.533, 9.136, 5.943], [3.125, 7.905, 2.954], [1.314, 10.683, 2.885], [0.798, 6.089, 10.064], [8.93, 3.04, 5.923]]}}, "run_times": ["melt and quench on the learned potential PET-MAD-S 1.6, 3 runs (98 atoms): 7,139 to 14,833 s each on 4 vCPUs (Intel Xeon).", "r²SCAN response to a field in our DFT code, 4 runs (98 to 103 atoms): 30 to 37 s each on one H100."]}